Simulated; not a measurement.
{"formula": "Pd3PtZn", "space_group": "C2/c", "property": "electric field gradients and quadrupole couplings", "method": {"name": "r²SCAN", "program": "our DFT code", "known_error": "These runs use's own PAW data, which differ from the ground state's."}, "notes": ["The gradients are for atoms at rest. Vzz is the tensor's principal value of largest size. A coupling is the size of eQVzz/h, for the isotope's tabulated quadrupole moment Q (Stone, IAEA, INDC(NDS)-0833, 2021). A site's number counts its element's sites in the structure's order.", "Spin–orbit coupling is left out, which can move the gradients at and beside Pt. In our tests it moved some heavy elements' by next to nothing, and Bi's in Bi₂Se₃ by over half.", "We haven't compared a gradient at Pt with measurement, so the known error doesn't cover it."], "caution": "Some of these results are doubtful; see the notes after them.", "structure": {"cell": {"a": 4.726, "b": 13.813, "c": 4.747, "beta": 108.65}, "sites": [["Pd", "4e", 0, 0.0512, 0.25], ["Pd", "4e", 0, 0.2485, 0.25], ["Pd", "4e", 0, 0.4477, 0.25], ["Pt", "4e", 0, 0.8487, 0.25], ["Zn", "4e", 0, 0.6489, 0.25]], "relaxed_in": "r²SCAN", "starting_structure": "a calculated one from the Alexandria database"}, "values": {"sites": {"Pd1": {"Vzz_1e21_V_per_m2": 1.31, "asymmetry": 0.06, "isotope": "105Pd", "quadrupole_coupling_size_MHz": 20.8, "highest_NQR_line_MHz": 6.25}, "Pd2": {"Vzz_1e21_V_per_m2": 2.27, "asymmetry": 0.09, "isotope": "105Pd", "quadrupole_coupling_size_MHz": 36.2, "highest_NQR_line_MHz": 10.8}, "Pd3": {"Vzz_1e21_V_per_m2": -1.59, "asymmetry": 0.3, "isotope": "105Pd", "quadrupole_coupling_size_MHz": 25.4, "highest_NQR_line_MHz": 7.5}, "Pt": {"Vzz_1e21_V_per_m2": -4.58, "asymmetry": 0.34, "Vzz_axis": "at 44° to its shortest bond (to Pd)"}, "Zn": {"Vzz_1e21_V_per_m2": -0.6, "asymmetry": 0.77, "isotope": "67Zn", "quadrupole_coupling_size_MHz": 1.78, "highest_NQR_line_MHz": 0.49}}}, "ground_state": {"method": "r²SCAN", "program": "our DFT code", "energy_above_hull_meV_per_atom": 21, "magnetic_order": "none", "kind_of_order_is_decided_in_this_method": false}, "notes_on_the_results": {"notes": ["By Löwdin's projections in our DFT code, Pt's d orbitals hold 9.13 electrons, and dxy + dx²−y² − (dxz + dyz)/2 − dz² is +0.04, with z along the axis of Vzz. These counts move charge from anions to cations, so they compare only between sites with like neighbours, and to about 0.03 electron. A positive imbalance makes Vzz more positive, but uneven p orbitals, which aren't counted, often outweigh it.", "The gradient at Pd1, Pd2, Pd3 and Pt is what is left of large parts that cancel. In our repeats of gradients over 0.3 × 10²¹ V/m² that passed our other checks, our DFT code's and VASP's sizes differed by over a quarter at 3 of 36 sites of Pd.", "At Pd1, Pd2, Pd3 and Zn, a coarser mesh of k-points may change the gradient by up to a quarter, or by 0.04 × 10²¹ V/m² where it is small."]}, "run_times": {"this_property": ["Our DFT code, r²SCAN single point with electric field gradients (10 atoms, 2,700 k-points): 1.9 min on 16 vCPUs (Intel Xeon).", "Our DFT code, r²SCAN single point with electric field gradients on a coarser k-mesh as a check (10 atoms, 1,512 k-points): 57 s on 16 vCPUs (Intel Xeon).", "Our DFT code, r²SCAN single point (10 atoms, 675 k-points): 28 s on 16 vCPUs (AMD EPYC).", "Together these used 53 vCPU-minutes."]}}